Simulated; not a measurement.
{"formula": "YPdAsO", "space_group": "P4/nmm", "property": "relaxed structure and formation energy", "method": {"name": "r²SCAN", "program": "dft", "known_error": "On compounds other than oxides and halides in our tests, it missed measured formation enthalpies by 0.06 eV per atom and volumes by 1.6% on average. Its competing phases and elements may have used any of our builds. Put on one zero, their energies agreed within 0.13 meV per atom in nine of ten, but about one magnetic run in fifty ended in another state."}, "notes": ["A learned potential took the relaxation's first steps, and DFT finished it. No distortion of lower symmetry was looked for, except any that an order of spins or orbitals brings, so the crystal may be unstable against one.", "The hull is built from a list of measured and predicted phases of these elements, in the same method. Most of those were relaxed by a learned potential and then loosely by DFT, which in a few left the potential's cell as it was.", "In our tests the cohesive energies of 22 transition metals missed by 0.4 eV per atom on average, and a compound carries its elements' errors in proportion.", "The states at the Fermi level are averaged over about 0.1 eV.", "Our list of phases has no other structure of this formula, so none was compared."], "structure": {"origin_choice": 2, "cell": {"a": 4.081, "c": 8.064}, "sites": [["Y", "2c", 0.25, 0.25, 0.3733], ["Pd", "2a", 0.75, 0.25, 0], ["As", "2c", 0.25, 0.25, 0.8258], ["O", "2b", 0.75, 0.25, 0.5]], "relaxed_in": "r²SCAN", "before_relaxation": {"source": "a calculated one from the Open Quantum Materials Database", "space_group": "P4/nmm", "origin_choice": 2, "cell": {"a": 4.115, "c": 7.966}, "sites": [["Y", "2c", 0.25, 0.25, 0.3713], ["Pd", "2a", 0.75, 0.25, 0], ["As", "2c", 0.25, 0.25, 0.8229], ["O", "2b", 0.75, 0.25, 0.5]]}}, "values": {"formation_energy_eV_per_atom": -1.992, "energy_above_hull_meV_per_atom": 77, "cohesive_energy_eV_per_atom": 5.48, "band_gap_eV": 0.0, "states_at_fermi_level_per_eV_per_atom": 0.37, "unenhanced_sommerfeld_coefficient_mJ_per_K2_per_mol_of_atoms": 0.88, "density_g_per_cm3": 7.08, "volume_Å3_per_atom": 16.78, "magnetic_order": "none", "dimensions_of_bonding": 3, "is_polar": false, "nearest_neighbours_Å": {"Y–O": 2.28, "Pd–As": 2.48}, "neighbours": {"Y": "4 O at 2.28 Å and 4 As at 3.30 Å [1 more As at 3.65 Å]", "Pd": "4 As at 2.48 Å and 4 Pd at 2.89 Å [PdAs₄ tetrahedron]", "As": "4 Pd at 2.48 Å and 4 Y at 3.30 Å", "O": "4 Y at 2.28 Å"}, "shortest_distances_of_other_pairs_Å": {"Y–Y": 3.54, "Y–Pd": 3.64}, "lowest_mixture_of_other_formulas": [{"formula": "Y2O3", "space_group": "Ia-3", "share_of_atoms": 0.417, "formation_energy_eV_per_atom": -3.871, "structure_is_from": "the Materials Project"}, {"formula": "Pd7As3", "space_group": "R-3", "share_of_atoms": 0.303, "formation_energy_eV_per_atom": -0.376, "structure_is_by_analogy": true}, {"formula": "YAs", "space_group": "Fm-3m", "share_of_atoms": 0.167, "formation_energy_eV_per_atom": -1.816, "structure_is_from": "the Materials Project"}, {"formula": "PdAs2", "space_group": "Pa-3", "share_of_atoms": 0.114, "formation_energy_eV_per_atom": -0.345, "structure_is_from": "the Materials Project"}], "energy_above_that_mixture_meV_per_atom": 77}, "notes_on_the_results": {"notes": ["Through its 4 As and 4 O, Y shares faces with 4 Y, edges with 4 Y and 4 Pd, and corners with 4 Y and 8 Pd. Through its 4 As, Pd shares edges with 4 Y and 4 Pd, and corners with 8 Y and 4 Pd (Pd–As–Pd 111°).", "The formation energy is relative to hcp Y (ferromagnetic in r²SCAN, unlike the real metal; the moments lower that metal by about 40 meV per Y atom), fcc Pd (ferromagnetic in r²SCAN, unlike the real metal; the moments lower that metal by about 10 meV per Pd atom), black As (not its usual form) and O₂ molecules.", "No lower state came from starting with parallel or opposed spins."]}, "run_times": {"relaxation_and_ground_state": ["The learned potential PET-MAD, first guess at the structure, which DFT may not use (8 atoms): 12 s on 4 vCPUs (AMD EPYC).", "r²SCAN single point, 10 runs: from 8 s (8 atoms, 216 k-points, light settings) to 30 s (16 atoms, 144 k-points, spin-polarised, light settings) on 4 vCPUs (AMD EPYC), summing to 2.2 min.", "r²SCAN single point, 2 runs (16 atoms, spin-polarised, light settings): 12 s (147 k-points) and 16 s (108 k-points) on 16 vCPUs (AMD EPYC).", "r²SCAN relaxation (8 atoms, 294 k-points, 6 steps): 18 s on 4 vCPUs (AMD EPYC).", "r²SCAN single point with band energies (8 atoms, 384 k-points, bands at 160 k-points): 18 s on 4 vCPUs (AMD EPYC).", "Together these used 20 vCPU-minutes."]}}